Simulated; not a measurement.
{"formula": "NiPt5Zn2", "space_group": "Pbam", "property": "electric field gradients and quadrupole couplings", "method": {"name": "r²SCAN", "program": "our DFT code", "known_error": "These runs use our DFT code's usual PAW data, as the ground state did."}, "notes": ["The gradients are for atoms at rest. Vzz is the tensor's principal value of largest size. A coupling is the size of eQVzz/h, for the isotope's tabulated quadrupole moment Q (Stone, IAEA, INDC(NDS)-0833, 2021). A site's number counts its element's sites in the structure's order.", "Spin–orbit coupling is left out, which can move the gradients at and beside Pt. In our tests it moved some heavy elements' by next to nothing, and Bi's in Bi₂Se₃ by over half.", "The remaining notes are on the crystal's structure and ground state.", "r²SCAN can give a metal moments that are too large, or that the real one lacks, and can choose the wrong order."], "caution": "Some of these results are doubtful; see the notes after them.", "structure": {"cell": {"a": 5.413, "b": 10.799, "c": 3.9}, "sites": [["Ni", "2a", 0, 0, 0], ["Pt", "2c", 0, 0.5, 0], ["Pt", "4g", 0.0307, 0.2426, 0], ["Pt", "4h", 0.2242, 0.884, 0.5], ["Zn", "4h", 0.227, 0.628, 0.5]], "relaxed_in": "r²SCAN", "starting_structure": "a calculated one from the Alexandria database"}, "values": {"sites": {"Ni": {"Vzz_1e21_V_per_m2": 3.0, "asymmetry": 0.47, "isotope": "61Ni", "quadrupole_coupling_size_MHz": 11.8, "highest_NQR_line_MHz": 6.09}, "Pt1": {"Vzz_1e21_V_per_m2": -9.46, "asymmetry": 0.98}, "Pt2": {"Vzz_1e21_V_per_m2": -9.84, "asymmetry": 0.03}, "Pt3": {"Vzz_1e21_V_per_m2": -10.2, "asymmetry": 0.71, "Vzz_axis": "along c"}, "Zn": {"Vzz_1e21_V_per_m2": -1.06, "asymmetry": 0.61, "isotope": "67Zn", "quadrupole_coupling_size_MHz": 3.13, "highest_NQR_line_MHz": 0.883}}}, "ground_state": {"method": "r²SCAN", "program": "our DFT code", "energy_above_hull_meV_per_atom": 21, "magnetic_order": "antiferromagnetic"}, "notes_on_the_results": {"notes": ["By Löwdin's projections in our DFT code, Pt1's d orbitals hold 9.13 electrons, and dxy + dx²−y² − (dxz + dyz)/2 − dz² is +0.09, with z along the axis of Vzz; Pt2's d orbitals hold 9.11 electrons, and dxy + dx²−y² − (dxz + dyz)/2 − dz² is +0.10, with z along the axis of Vzz; Pt3's d orbitals hold 9.11 electrons, and dxy + dx²−y² − (dxz + dyz)/2 − dz² is +0.08, with z along the axis of Vzz. These counts move charge from anions to cations, so they compare only between sites with like neighbours, and to about 0.03 electron. A positive imbalance makes Vzz more positive, but uneven p orbitals, which aren't counted, often outweigh it.", "The gradient at Pt1, Pt2 and Pt3 is what is left of large parts that cancel.", "The gradient at Ni is less sure than the known error says. In our repeats of gradients over 0.3 × 10²¹ V/m² that passed our other checks, our DFT code's and VASP's sizes differed by over a quarter at 17 of 48 sites of Ni, against 4% of the sites of most other elements.", "At Ni and Zn, a coarser mesh of k-points may change the gradient by up to a quarter, or by 0.04 × 10²¹ V/m² where it is small.", "We haven't compared a gradient at Pt1, Pt2 and Pt3 with measurement, so the known error doesn't cover it.", "The gradients are those of the magnetic state, whose order, uneven filling of the orbitals or slight distortion can give a site a gradient or an asymmetry that the structure's symmetry forbids. Where it makes a site's atoms differ, the largest is given. Vzz runs from −9.84 to −9.46 at Pt2. An NQR line leaves out the hyperfine field of that order, which would split it.", "Where the asymmetry is near 1, Vzz's sign and axis say little."]}, "run_times": {"this_property": ["Our DFT code, r²SCAN single point with electric field gradients (32 atoms, 220 k-points, spin-polarised): 2.2 min on 16 vCPUs (Intel Xeon).", "Our DFT code, r²SCAN single point with electric field gradients on a coarser k-mesh as a check (32 atoms, 112 k-points, spin-polarised): 4.8 min on 16 vCPUs (Intel Xeon).", "Our DFT code, r²SCAN single point (32 atoms, 220 k-points, spin-polarised): 7.6 min on 16 vCPUs (Intel Xeon).", "Together these used 3.9 vCPU-hours."]}}